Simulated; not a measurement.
{"formula": "In3Sn5", "space_group": "Pmmm", "property": "relaxed structure and formation energy", "method": {"name": "r²SCAN", "program": "dft", "known_error": "On alloys and other crystals with few anions or none in our tests, it missed measured formation enthalpies by 0.05 eV per atom and volumes by 1.5% on average. Its competing phases and elements may have used any of our builds. Put on one zero, their energies agreed within 0.13 meV per atom in nine of ten, but about one magnetic run in fifty ended in another state."}, "notes": ["DFT took every step of the relaxation. No distortion of lower symmetry was looked for, except any that an order of spins or orbitals brings, so the crystal may be unstable against one.", "The values with spin–orbit coupling rest on a further run, with no atom moved. All the others leave it out.", "The hull is built from a list of measured and predicted phases of these elements, in the same method. Most of those were relaxed by a learned potential and then loosely by DFT, which in a few left the potential's cell as it was.", "The states at the Fermi level are averaged over about 0.1 eV.", "A label such as In1 counts that element's sites, in the structure's order.", "The formation energy is relative to tetragonal In and grey Sn.", "r²SCAN puts grey tin, the reference for Sn, about 0.1 eV per atom too far below white tin, the metal (against the real difference in Mehl et al., arXiv:2010.07168). So a metal's formation energy can be about 0.1 eV too high for each Sn atom, as our fit to measured intermetallics also finds, with a wide scatter. That changes its energy above the hull only where elemental Sn is a competing phase."], "caution": "Some of these results are doubtful; see the notes after them.", "structure": {"cell": {"a": 4.637, "b": 5.312, "c": 8.765}, "sites": [["In", "1a", 0, 0, 0], ["In", "2r", 0, 0.5, 0.2497], ["Sn", "1c", 0, 0, 0.5], ["Sn", "1f", 0.5, 0.5, 0], ["Sn", "1h", 0.5, 0.5, 0.5], ["Sn", "2s", 0.5, 0, 0.2484]], "relaxed_in": "r²SCAN", "before_relaxation": {"source": "a calculated one from the Alexandria database", "space_group": "Pmmm", "cell": {"a": 4.618, "b": 4.883, "c": 9.745}, "sites": [["In", "1a", 0, 0, 0], ["In", "2r", 0, 0.5, 0.249], ["Sn", "1c", 0, 0, 0.5], ["Sn", "1f", 0.5, 0.5, 0], ["Sn", "1h", 0.5, 0.5, 0.5], ["Sn", "2s", 0.5, 0, 0.2475]]}}, "values": {"formation_energy_eV_per_atom": 0.146, "energy_above_hull_meV_per_atom": 146, "cohesive_energy_eV_per_atom": 2.79, "band_gap_eV": 0.0, "states_at_fermi_level_per_eV_per_atom": 0.49, "unenhanced_sommerfeld_coefficient_mJ_per_K2_per_mol_of_atoms": 1.16, "density_g_per_cm3": 7.22, "volume_Å3_per_atom": 26.98, "magnetic_order": "none", "formation_energy_with_spin_orbit_eV_per_atom": 0.149, "band_gap_with_spin_orbit_eV": 0.0, "states_at_fermi_level_with_spin_orbit_per_eV_per_atom": 0.49, "dimensions_of_bonding": 3, "is_polar": false, "nearest_neighbours_Å": {"In–Sn": 3.18, "Sn–Sn": 3.2}, "neighbours": {"In1": "8 Sn (4 at 3.18 and 4 at 3.53 Å) and 4 In at 3.44 Å [cuboctahedron]", "In2": "10 Sn (4 at 3.19, 2 at 3.44 and 4 at 3.53 Å) and 2 In at 3.44 Å [cuboctahedron]", "Sn1": "8 Sn (4 at 3.20 and 4 at 3.53 Å) and 4 In at 3.44 Å [cuboctahedron]", "Sn2": "8 In (4 at 3.19 and 4 at 3.53 Å) and 4 Sn at 3.43 Å [cuboctahedron]", "Sn3": "4 In at 3.19 Å and 8 Sn (4 at 3.45 and 4 at 3.53 Å) [cuboctahedron]", "Sn4": "6 In (2 at 3.18 and 4 at 3.53 Å) and 6 Sn (2 at 3.20, 2 at 3.43 and 2 at 3.45 Å) [cuboctahedron]"}, "lowest_mixture_of_other_formulas": [{"formula": "Sn", "share_of_atoms": 0.625}, {"formula": "In", "share_of_atoms": 0.375}], "energy_above_that_mixture_meV_per_atom": 146}, "notes_on_the_results": {"notes": ["Started from a learned potential's guess instead, DFT relaxes the crystal into another form, which isn't clearly lower.", "Another structure of this formula, one from Alexandria in space group Pmmm too, with much the same sites, lies 6 meV per atom above the crystal.", "No moments survive from a start with parallel spins."]}, "run_times": {"relaxation_and_ground_state": ["The learned potential PET-MAD, first guess at the structure, which DFT may not use (8 atoms): 11 s on 4 vCPUs (Intel Xeon).", "r²SCAN single point, 6 runs (8 atoms): from 7 s (144 k-points, light settings) to 11 s (144 k-points, spin-polarised, light settings) on 4 vCPUs (AMD EPYC), summing to 54 s.", "r²SCAN relaxation, 9 runs (8 atoms): from 13 s (180 k-points, 11 steps) to 67 s (392 k-points, 16 steps) on 16 vCPUs, summing to 3.9 min.", "r²SCAN relaxation, 2 runs (8 atoms, 64 k-points): 10 s (3 steps) and 22 s (10 steps) on 4 vCPUs (AMD EPYC).", "r²SCAN single point with band energies (8 atoms, 216 k-points, bands at 180 k-points): 12 s on 16 vCPUs (Intel Xeon).", "r²SCAN single point with density of states (8 atoms, 108 k-points, 864-point k-mesh for the density of states): 19 s on 16 vCPUs (Intel Xeon).", "r²SCAN+SOC single point with density of states (8 atoms, 108 k-points, 864-point k-mesh for the density of states): 22 s on 16 vCPUs (Intel Xeon).", "Together these used 83 vCPU-minutes."]}}